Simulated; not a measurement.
{"formula": "C16H13NO3S2", "space_group": "P2_1", "property": "Bader charges", "method": {"name": "r²SCAN+rVV10, with Bader's analysis of the density", "program": "our DFT code", "known_error": "In our tests on over 100 crystals, our DFT code's and VASP's mean charges of an element differed by 0.01 e in the median, and by about 0.3 e at most, in perchlorates, where our DFT code's match a calculation with all the electrons."}, "notes": ["Sites are numbered by element in the order of the structure's list, and are given only where an element's atoms differ by 0.05 e or more.", "A Bader charge is not an oxidation state: in a salt it's usually smaller, and in an alloy it also counts how the atoms share the space.", "Our own script averages the atoms' charges, and gives any maximum of the density on a bond between two like atoms of a non-metal or metalloid to those atoms.", "The remaining notes are on the crystal's structure and ground state.", "In a crystal of molecules, the gap in r²SCAN+rVV10 was typically 35 to 45% narrower than by G₀W₀ in our tests."], "values": {"mean_charges_e": {"C": 0.02, "H": 0.11, "O": -1.32, "N": -1.41, "S": 1.8}, "charges_of_unlike_sites_e": {"C1": -0.01, "C2": -0.03, "C3": -0.21, "C4": -0.04, "C5": -0.43, "C6": -0.01, "C7": -0.04, "C8": 0.03, "C9": -0.06, "C10": -0.05, "C11": 0.32, "C12": 1.02, "C13": -0.03, "C14": -0.06, "C15": -0.05, "C16": -0.04, "H1": 0.07, "H2": 0.08, "H3": 0.5, "H4": 0.06, "H5": 0.06, "H6": 0.05, "H7": 0.06, "H8": 0.15, "H9": 0.12, "H10": 0.08, "H11": 0.06, "H12": 0.05, "H13": 0.08, "O1": -1.4, "O2": -1.37, "O3": -1.18, "S1": 0.36, "S2": 3.25}, "mean_basin_volumes_Å3": {"C": 10.5, "H": 6.1, "O": 18.2, "N": 14.1, "S": 14.8}}, "structure": {"cell": {"a": 10.339, "b": 5.606, "c": 12.376, "beta": 105.2}, "sites": [["C", "2a", 0.011, 0.0069, 0.1634], ["C", "2a", 0.0216, 0.3265, 0.9152], ["C", "2a", 0.0878, 0.6684, 0.8248], ["C", "2a", 0.1531, 0.3026, 0.9815], ["C", "2a", 0.1789, 0.0393, 0.7296], ["C", "2a", 0.22, 0.6485, 0.8921], ["C", "2a", 0.2508, 0.4611, 0.9697], ["C", "2a", 0.3002, 0, 0.801], ["C", "2a", 0.3004, 0.7216, 0.3687], ["C", "2a", 0.3147, 0.672, 0.2621], ["C", "2a", 0.3249, 1, 0.5328], ["C", "2a", 0.3297, 0.8079, 0.8826], ["C", "2a", 0.344, 0.9397, 0.4196], ["C", "2a", 0.3734, 0.8385, 0.2061], ["C", "2a", 0.4015, 0.1063, 0.3626], ["C", "2a", 0.4168, 0.0565, 0.2567], ["H", "2a", 0.0554, 0.702, 0.076], ["H", "2a", 0.1122, 0.0222, 0.2169], ["H", "2a", 0.1141, 0.0216, 0.4757], ["H", "2a", 0.1792, 0.1575, 0.0411], ["H", "2a", 0.255, 0.5914, 0.4124], ["H", "2a", 0.28, 0.5026, 0.2227], ["H", "2a", 0.3282, 0.8381, 0.5831], ["H", "2a", 0.3545, 0.4409, 0.0173], ["H", "2a", 0.383, 0.117, 0.7985], ["H", "2a", 0.3866, 0.7997, 0.1237], ["H", "2a", 0.4029, 0.1228, 0.5774], ["H", "2a", 0.434, 0.2763, 0.4022], ["H", "2a", 0.4628, 0.1852, 0.213], ["O", "2a", 0.0217, 0.3186, 0.5873], ["O", "2a", 0.2623, 0.4371, 0.6618], ["O", "2a", 0.4449, 0.7783, 0.9414], ["N", "2a", 0.1946, 0.1216, 0.5172], ["S", "2a", 0.0343, 0.8828, 0.721], ["S", "2a", 0.1621, 0.2582, 0.6223]], "relaxed_in": "r²SCAN+rVV10", "starting_structure": "a measured one from the Crystallography Open Database"}, "ground_state": {"method": "r²SCAN+rVV10", "program": "our DFT code", "energy_above_hull_meV_per_atom": 234, "magnetic_order": "none"}, "notes_on_the_results": {"notes": ["The remaining notes are on the crystal's structure and ground state.", "Its volume ends 7% smaller than in the measured structure from which it began. The calculation leaves out thermal and zero-point expansion."]}, "run_times": {"this_property": ["Our DFT code, r²SCAN+rVV10 single point with Bader charges (70 atoms, 60 k-points): 48 s on 16 vCPUs (AMD EPYC)."]}}